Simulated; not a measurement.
{"stack_from_the_bottom_up": "Ru(0001) | about 10 Å of melt-quenched Ti3SiN4 | Ru(0001)", "subject": "The electrical resistance and the adhesion of a thin melt-quenched film between two conductors, as at the floor of a via in a chip's wiring.", "series": ["Conductors on both sides of about 10 Å of melt-quenched Ti3SiN4 (what changes is the conductor)", "Liners between two crystals of Ru(0001) (what changes is the liner, which is one sheet, a film of about 1 nm, or a few such films)"], "method": {"structure": "Plane-wave PAW r²SCAN in our DFT code, at 0 K, with a smooth cutoff centred on 510 eV and no spin–orbit coupling. The slab has 184 atoms and 76 Å², with vacuum beyond it and a dipole correction. Its crystals share one plane lattice, at which each bulk was relaxed along the normal. Each lead's outer planes keep that bulk's spacing, and the upper ones move as one block. The rest was relaxed with 12 k-points in the plane and 0.2 eV of Gaussian smearing, without spin.", "search": "The film's atoms were placed at random and heated to 4750 K between frozen leads, at a chosen density, on the learned potential PET-MAD-XS. It was cooled at once or within up to 7 ps (with every mass set to 40 u), and then briefly warmed to 700 K with the leads and its thickness free. Of 45 such quenches, PET-MAD picked the lowest that kept both leads whole and were nowhere much ordered, or else the least ordered. r²SCAN relaxed 3, which can order one further, and its lowest is given. So they're small samples of a very fast quench, chosen against order, and neither the film's lowest form nor a deposited film.", "resistance": "Landauer transmission at zero bias between two semi-infinite perfect crystals, from plane-wave PAW DFT in our DFT code, in r²SCAN, PBEsol and LAK (the meta-GGA of Lebeda, Aschebrock and Kümmel), all on one structure. The junction's potential comes from a slab of 316 atoms, with about 15 Å or more of each crystal, k-points that span 38 Å or more, a Gaussian smearing of 0.1 eV and no search for lower electronic states. Each crystal's potential comes from a bulk run of its own. The plane waves fade out smoothly around 510 eV in r²SCAN, 480 eV in PBEsol and 570 eV in LAK. The conductance per area, G, is averaged over the electrons' energies at 300 K, with the atoms at rest, and is summed over 74 inequivalent k-points in r²SCAN, on a fixed mesh of 12×12. With G₁ and G₂ the perfect crystals' ballistic conductances, the specific resistance is 1/G − (1/G₁ + 1/G₂)/2, a formula that takes the arriving electrons' directions to be randomised. 1 fΩ m² is 10⁻¹⁵ Ω m².", "adhesion": "The stack is parted at the weakest rigid cut that was found, which may run through the film, along one of its faces or just inside a lead. The rigid work of separation leaves each half's atoms as they were. The potentials ranked 73 partings, and r²SCAN their best 2. The relaxed work is the same cut's, and is lowered by any energy that the quenched film frees by rearranging, so that cut or another may relax to much less. The whole film is also parted rigidly from each lead, which strips off any of its light atoms that have bonded to that lead, and can leave one with no neighbour. Each half keeps the stack's plane lattice, and for the relaxed work was shaken and relaxed by r²SCAN, with no search for reconstructions. The energies are single points with 24 k-points and 0.15 eV of smearing, extrapolated to none, each with a search for lower electronic states, which tries other magnetic orders in r²SCAN only. PBEsol and RPBE use r²SCAN's structures, scaled evenly to their own mean volume of the two leads."}, "checks_and_errors": {"resistance": "This method missed its lab check. On sharp joins of 27 pairs of elemental metals, the main method differed from the resistances measured in cold, mostly sputtered multilayers by a factor of 1.8 on average, with 16 too high, and several off by over threefold. A magnet counted by a quarter of the sum of its two spins' resistances. Without the 4 pairs that mix most in those samples the mean factor was 1.6. Where two pairs' measurements differ by over 75%, it ordered them rightly 83% of the time. Through a layer of h-BN it was many orders of magnitude under the one measurement, whose transferred sheet may not have been in clean contact. We found no usable measurement for a conducting liner, a residue or a compound's join. As a second code, SIESTA with TBtrans repeated 88 of our smaller junctions in PBEsol, on the same structures and by the same formula. Of those, 53 had a liner or residue, and 81 were drawn at random. It gave no result on 2 more. It hadn't finished 2 more. Our DFT code's whole resistance differed from SIESTA's by a median 1.9%, and by at most 17%.", "adhesion": "Works of adhesion missed our lab check, on 12 similar pairs, nearly all with Cu. Clean cells at 0 K differed from the measurements, most of which were made hot, by 99% of their size on average (10 too high).", "our_tests_of_these_stacks": "In 12 stacks without a quenched film, longer leads with refined k-points moved the resistance by under 4%, but by 9% through graphene, and in eight denser k-points moved the work by under 1%. The other samples show how much the arrangement matters. No wider repeat or slower quench was tried.", "limits": "Each sample is one small periodic patch, whose atoms are at rest. Semilocal functionals can make an oxide or a nitride conduct too well."}, "layers_in_r²SCAN": {"lower Ru": {"crystal": "hcp", "surface_cells": 12, "principal_strains_in_the_plane_percent": [0.0, 0.0], "strain_along_the_normal_percent": 0.0}, "Ti3SiN4": {"atoms": {"Ti": 24, "Si": 8, "N": 32}, "atoms_per_nm2": 84.2, "range_of_their_heights_A": 8.17}, "upper Ru": {"crystal": "hcp", "surface_cells": 12, "principal_strains_in_the_plane_percent": [0.0, 0.0], "strain_along_the_normal_percent": 0.0, "least_angle_between_its_closest_rows_and_those_of_the_crystal_below_deg": 0}}, "resistance": {"by_method": {"r²SCAN": {"specific_resistance_fOhm_m2": 7.24, "conductance_per_fOhm_m2": 0.1276, "perfect_crystal's_ballistic_conductance_per_fOhm_m2": 1.69, "percent_of_channels_reflected": 92.5, "change_in_the_resistance_on_every_other_k_point_percent": -0.7}, "PBEsol": {"specific_resistance_fOhm_m2": 6.14, "conductance_per_fOhm_m2": 0.1485, "perfect_crystal's_ballistic_conductance_per_fOhm_m2": 1.68, "percent_of_channels_reflected": 91.2, "change_in_the_resistance_on_every_other_k_point_percent": 0.1}, "LAK": {"specific_resistance_fOhm_m2": 7.83, "conductance_per_fOhm_m2": 0.1187, "perfect_crystal's_ballistic_conductance_per_fOhm_m2": 1.7, "percent_of_channels_reflected": 93.0, "change_in_the_resistance_on_every_other_k_point_percent": -0.9}}, "range_across_methods_as_percent_of_their_mean": 23.9, "what_it_adds_to_a_via_of_10_by_10_nm_in_r²SCAN_ohm": 72.4}, "adhesion": {"the weakest cut": {"rigid_work_of_separation_J_m2": {"r²SCAN": 3.7, "PBEsol": 3.93, "RPBE": 3.01}, "relaxed_work_of_separation_J_m2": {"r²SCAN": 2.73, "PBEsol": 2.94, "RPBE": 2.11}, "where": "The cut parts the whole film cleanly from the lower lead.", "work_functions_of_the_relaxed_faces_in_r²SCAN_eV": {"lower half": 4.96, "upper half": 4.3}}, "lower Ru | Ti3SiN4": {"rigid_work_of_parting_the_whole_film_from_that_lead_J_m2": {"r²SCAN": 3.7, "PBEsol": 3.93, "RPBE": 3.01}}, "Ti3SiN4 | upper Ru": {"rigid_work_of_parting_the_whole_film_from_that_lead_J_m2": {"r²SCAN": 4.14, "PBEsol": 4.39, "RPBE": 3.41}}}, "other_samples": [{"r²SCAN_energy_over_the_given_form_J_m2": 0.19, "r²SCAN_specific_resistance_fOhm_m2": 6.36, "r²SCAN_rigid_work_of_separation_J_m2": 4.15, "r²SCAN_relaxed_work_of_separation_J_m2": 2.88, "notes": ["The film is disordered, apart from any layering.", "The cut leaves 32 N + 24 Ti + 7 Si of the film below it and 1 Si above.", "As the halves relaxed, 8 of the film's 64 atoms moved by over 0.5 Å, and the furthest went 1.1 Å."]}, {"r²SCAN_energy_over_the_given_form_J_m2": 0.254, "r²SCAN_specific_resistance_fOhm_m2": 6.05, "spin": "Unlike the given form's, its transmission has moments of up to 0.3 μB.", "r²SCAN_rigid_work_of_separation_J_m2": 4.4, "r²SCAN_relaxed_work_of_separation_J_m2": 2.12, "notes": ["The film is disordered, apart from any layering.", "The cut leaves 7 N + 7 Ti + 2 Si of the film below it and 25 N + 17 Ti + 6 Si above.", "As the halves relaxed, 20 of the film's 64 atoms moved by over 0.5 Å, and the furthest went 1.1 Å."]}], "with_copper_for_comparison": {"Cu(111) | about 10 Å of melt-quenched Ti3SiN4 | Cu(111)": {"specific_resistance_fOhm_m2": {"r²SCAN": 5.24, "PBEsol": 4.77, "LAK": 5.4}, "rigid_work_of_separation_J_m2": {"r²SCAN": 1.95, "PBEsol": 2.13, "RPBE": 1.33}, "notes": ["The cut parts the whole film cleanly from the upper lead."]}}, "bonds_and_charges_in_r²SCAN": {"Ti3SiN4": {"its_atoms": {"Ti": {"atoms": 24, "mean_bader_charge_e": 1.83}, "N": {"atoms": 32, "mean_bader_charge_e": -1.79}, "Si": {"atoms": 8, "mean_bader_charge_e": 2.22}}, "their_neighbours": {"N-N": {"shortest_A": 2.43}, "N-Si": {"shortest_A": 1.7, "within_2.18_A": {"for_each_atom": 0.7, "mean_A": 1.76}}, "N-Ti": {"shortest_A": 1.81, "within_2.59_A": {"for_each_atom": 3.2, "mean_A": 2.06}}, "N-Ru": {"shortest_A": 2.06, "within_2.59_A": {"for_each_atom": 0.2, "mean_A": 2.17}}, "Si-N": {"shortest_A": 1.7, "within_2.18_A": {"for_each_atom": 2.9, "mean_A": 1.76}}, "Si-Si": {"shortest_A": 2.93}, "Si-Ti": {"shortest_A": 2.42, "within_3.07_A": {"for_each_atom": 3.4, "mean_A": 2.78}}, "Si-Ru": {"shortest_A": 2.28, "within_3.07_A": {"for_each_atom": 1.6, "mean_A": 2.55}}, "Ti-N": {"shortest_A": 1.81, "within_2.59_A": {"for_each_atom": 4.3, "mean_A": 2.06}}, "Ti-Si": {"shortest_A": 2.42, "within_3.07_A": {"for_each_atom": 1.1, "mean_A": 2.78}}, "Ti-Ti": {"shortest_A": 2.69, "within_3.48_A": {"for_each_atom": 5.4, "mean_A": 3.06}}, "Ti-Ru": {"shortest_A": 2.44, "within_3.48_A": {"for_each_atom": 1.8, "mean_A": 2.93}}}, "the_leads'_atoms_that_it_touches_beyond_that_range": {"Ru": {"atoms": 24, "mean_bader_charge_e": -0.19}}}, "the leads' deeper relaxed planes": {"lower Ru": {"Ru": {"atoms": 24, "mean_bader_charge_e": 0.01}}, "upper Ru": {"Ru": {"atoms": 24, "mean_bader_charge_e": 0.01}}}, "net_bader_charge_e_per_nm2": {"lower Ru": -2.8, "Ti3SiN4": 5.6, "upper Ru": -2.8}}, "notes": ["The film is disordered, apart from any layering: in its most ordered slice of 16 heavy atoms, the strongest Bragg peak off the normal has 0.77 of a lattice's amplitude, against 0.70 for random places.", "Of its 32 N atoms, the lower lead bonds to 3 and the upper to 3.", "As the halves relaxed, 7 of the film's 64 atoms moved by over 0.5 Å, and the furthest went 0.9 Å.", "r²SCAN found moments of up to 0.5 μB in the upper half and 0.7 μB in the rigid upper half, counting the slab's far faces.", "PBEsol found moments of up to 0.3 μB in the upper half and 0.3 μB in the rigid upper half, counting the slab's far faces.", "RPBE found moments of up to 0.4 μB in the upper half and 0.5 μB in the rigid upper half, counting the slab's far faces."], "structure": {"about": "The relaxed slab. Its first 24 atoms and its next 24 are perfect crystal, which the lower and the upper lead continue.", "cell_A": [[9.3681, 0.0, 0.0], [-4.684, 8.113, 0.0], [0.0, 0.0, 42.0]], "atoms_A": [["Ru", 0.0, 0.0, 8.631], ["Ru", 0.0, 2.704, 8.631], ["Ru", 0.0, 5.409, 8.631], ["Ru", 4.684, 0.0, 8.631], ["Ru", 4.684, 2.704, 8.631], ["Ru", 4.684, 5.409, 8.631], ["Ru", -2.342, 6.761, 8.631], ["Ru", 2.342, 1.352, 8.631], ["Ru", 2.342, 4.057, 8.631], ["Ru", 2.342, 6.761, 8.631], ["Ru", 7.026, 1.352, 8.631], ["Ru", -2.342, 4.057, 8.631], ["Ru", -3.903, 6.761, 6.5], ["Ru", 0.781, 1.352, 6.5], ["Ru", 0.781, 4.057, 6.5], ["Ru", 0.781, 6.761, 6.5], ["Ru", 5.465, 1.352, 6.5], ["Ru", 5.465, 4.057, 6.5], ["Ru", -1.561, 5.409, 6.5], ["Ru", 3.123, 0.0, 6.5], ["Ru", 3.123, 2.704, 6.5], ["Ru", 3.123, 5.409, 6.5], ["Ru", 7.807, 0.0, 6.5], ["Ru", -1.561, 2.704, 6.5], ["Ru", -1.823, 3.678, 33.164], ["Ru", -1.823, 6.382, 33.164], ["Ru", 2.861, 0.974, 33.164], ["Ru", 2.861, 3.678, 33.164], ["Ru", 2.861, 6.382, 33.164], ["Ru", 7.545, 0.974, 33.164], ["Ru", 0.519, 2.326, 33.164], ["Ru", 0.519, 5.03, 33.164], ["Ru", 0.519, 7.735, 33.164], ["Ru", 5.203, 2.326, 33.164], ["Ru", 5.203, 5.03, 33.164], ["Ru", -4.165, 7.735, 33.164], ["Ru", -2.604, 5.03, 35.295], ["Ru", -2.604, 7.735, 35.295], ["Ru", 2.081, 2.326, 35.295], ["Ru", 2.081, 5.03, 35.295], ["Ru", 2.081, 7.735, 35.295], ["Ru", 6.765, 2.326, 35.295], ["Ru", -0.262, 3.678, 35.295], ["Ru", -0.262, 6.382, 35.295], ["Ru", 4.423, 0.974, 35.295], ["Ru", 4.423, 3.678, 35.295], ["Ru", 4.423, 6.382, 35.295], ["Ru", -0.262, 0.974, 35.295], ["Ru", 5.452, 6.691, 14.937], ["Ru", 0.759, 1.274, 15.015], ["Ru", 0.808, 4.004, 15.028], ["Ru", 0.789, 6.755, 14.971], ["Ru", 5.474, 1.364, 14.966], ["Ru", 5.468, 4.07, 14.908], ["Ru", -1.618, 5.439, 15.002], ["Ru", -1.487, 8.095, 15.011], ["Ru", 3.1, 2.751, 15.093], ["Ru", 3.142, 5.443, 14.983], ["Ru", 3.018, 8.098, 15.194], ["Ru", 7.783, 2.716, 14.964], ["Ru", 9.352, -0.004, 12.923], ["Ru", -0.003, 2.683, 12.905], ["Ru", 0.007, 5.403, 12.898], ["Ru", 4.683, -0.003, 12.907], ["Ru", 4.661, 2.69, 12.84], ["Ru", 4.671, 5.431, 12.851], ["Ru", -2.346, 6.781, 12.864], ["Ru", 2.343, 1.343, 12.905], ["Ru", 2.345, 4.063, 12.889], ["Ru", 2.341, 6.758, 12.957], ["Ru", 7.018, 1.36, 12.912], ["Ru", -2.324, 4.058, 12.845], ["Ru", -3.908, 6.771, 10.753], ["Ru", 0.778, 1.347, 10.763], ["Ru", 0.778, 4.05, 10.765], ["Ru", 0.782, 6.762, 10.766], ["Ru", 5.466, 1.344, 10.761], ["Ru", 5.463, 4.051, 10.758], ["Ru", -1.556, 5.415, 10.768], ["Ru", 3.121, 0.008, 10.757], ["Ru", 3.108, 2.699, 10.766], ["Ru", 3.11, 5.413, 10.751], ["Ru", 7.801, -0.005, 10.786], ["Ru", -1.555, 2.696, 10.749], ["Ru", -2.598, 5.024, 26.818], ["Ru", -2.552, 7.705, 26.805], ["Ru", 2.08, 2.364, 26.81], ["Ru", 2.069, 4.963, 26.884], ["Ru", 2.027, 7.658, 26.585], ["Ru", 6.792, 2.34, 26.619], ["Ru", -0.265, 3.731, 26.879], ["Ru", -0.255, 6.372, 26.84], ["Ru", 4.451, 0.996, 26.841], ["Ru", 4.429, 3.643, 26.764], ["Ru", 4.492, 6.368, 26.661], ["Ru", -0.325, 0.996, 26.801], ["Ru", -1.854, 3.673, 28.928], ["Ru", -1.822, 6.378, 28.933], ["Ru", 2.862, 0.974, 28.941], ["Ru", 2.883, 3.69, 28.962], ["Ru", 2.881, 6.393, 28.855], ["Ru", 7.528, 0.971, 28.86], ["Ru", 0.519, 2.307, 28.952], ["Ru", 0.529, 5.048, 28.946], ["Ru", 0.548, 7.748, 28.91], ["Ru", 5.215, 2.342, 28.903], ["Ru", 5.2, 5.024, 28.84], ["Ru", -4.166, 7.732, 28.84], ["Ru", -2.607, 5.029, 31.028], ["Ru", -2.616, 7.728, 31.035], ["Ru", 2.08, 2.326, 31.038], ["Ru", 2.095, 5.045, 31.043], ["Ru", 2.092, 7.725, 31.014], ["Ru", 6.766, 2.317, 31.029], ["Ru", -0.266, 3.676, 31.036], ["Ru", -0.256, 6.399, 31.04], ["Ru", 4.43, 0.972, 31.032], ["Ru", 4.439, 3.68, 31.044], ["Ru", 4.429, 6.381, 31.018], ["Ru", -0.265, 0.96, 31.038], ["Ti", 7.268, 2.048, 22.298], ["N", -1.967, 5.213, 23.982], ["N", 5.066, 4.676, 20.351], ["N", -2.94, 6.417, 18.001], ["N", 0.678, 7.89, 19.335], ["Ti", 1.933, 7.204, 22.511], ["N", 8.337, 0.157, 22.253], ["Ti", 2.447, 1.52, 17.253], ["Ti", 3.92, 2.564, 22.603], ["N", 6.694, 2.252, 20.432], ["Ti", 4.277, 5.903, 22.25], ["N", 4.32, 7.143, 19.441], ["Ti", 4.089, 0.017, 20.689], ["Si", 0.742, 3.982, 22.045], ["N", -0.937, 3.549, 21.941], ["N", -0.387, 1.732, 19.405], ["N", 1.931, 7.4, 24.464], ["N", 0.846, 4.494, 23.755], ["Ti", 5.471, 4.232, 24.471], ["Ti", 2.65, 5.442, 24.564], ["Ti", 4.577, 7.163, 17.387], ["N", 2.101, 0.435, 20.245], ["Ti", 6.418, 4.668, 17.254], ["N", 3.747, 1.003, 23.637], ["N", 3.757, 4.298, 23.308], ["Ti", 2.03, 4.432, 17.49], ["N", 4.04, 2.101, 20.644], ["N", 5.794, 2.632, 23.303], ["N", 4.622, 6.241, 24.488], ["Si", -0.404, 4.647, 16.851], ["Ti", 8.525, 0.054, 24.388], ["Si", 2.345, 2.139, 20.183], ["Ti", -1.133, 3.306, 19.882], ["N", 0.083, 6.881, 21.978], ["N", 0.763, 0.779, 17.011], ["N", 1.718, 2.602, 21.731], ["N", -1.279, 6.011, 20.079], ["Ti", -2.973, 6.882, 24.268], ["Ti", 5.558, 1.02, 24.517], ["N", 3.858, 5.095, 17.838], ["Ti", -3.124, 6.692, 19.948], ["N", 7.52, 0.332, 17.533], ["Ti", -1.39, 5.64, 22.054], ["Ti", 5.611, 0.884, 17.428], ["N", 2.642, 5.858, 20.926], ["Ti", 0.886, 0.571, 22.025], ["Ti", 0.507, 2.628, 24.721], ["Si", -0.467, 5.089, 24.886], ["N", 8.034, 1.847, 25.018], ["N", 0.594, 5.464, 18.116], ["N", 1.116, 0.81, 23.924], ["N", 3.8, 0.168, 17.059], ["N", -3.193, 6.744, 22.128], ["Si", 4.319, 3.52, 16.892], ["N", 2.162, 2.879, 18.669], ["Si", 2.668, 1.057, 24.983], ["Ti", -1.013, 6.727, 18.124], ["Si", 3.77, 5.513, 19.583], ["Si", 5.264, 3.014, 19.868], ["N", -1.404, 3.751, 18.004], ["N", 5.281, 2.771, 18.142], ["Ti", 0.875, 5.93, 20.071], ["Ti", 7.625, 0.417, 19.56], ["Ti", -0.738, 1.928, 17.32]]}, "run_times": ["r²SCAN relaxation of a bulk crystal, in our DFT code (2 atoms): 8 s on 8 vCPUs (AMD EPYC).", "r²SCAN relaxation of the bulk crystals on their common plane lattice, in our DFT code (2 atoms): 11 s on 8 vCPUs (AMD EPYC).", "melting and quenching of the film with the learned potentials PET-MAD-XS and PET-MAD (184 atoms): 1,522 s on 16 vCPUs (Intel Xeon).", "r²SCAN relaxation of the stack, in our DFT code, 3 runs (184 atoms): 58 to 83 s each on one H200.", "r²SCAN single point, in our DFT code, 26 runs (60 to 184 atoms): 38 to 504 s each on one H200.", "search for the weakest rigid cut with the learned potentials PET-MAD-XS and PET-MAD, 3 runs (184 atoms): 115 to 164 s each on 16 vCPUs (AMD EPYC, Intel Xeon).", "r²SCAN single point, in our DFT code (60 atoms): 1,609 s on 16 vCPUs (AMD EPYC).", "r²SCAN single point, in our DFT code, in which at least one calculation stopped for want of memory, 5 runs: 607 to 1,095 s each on 16 vCPUs (AMD EPYC).", "r²SCAN relaxation of one of the parted halves, in our DFT code, 8 runs (60 to 124 atoms): 14 to 52 s each on one H200.", "PBEsol relaxation of a bulk crystal, in our DFT code (2 atoms): 10 s on 8 vCPUs (AMD EPYC).", "PBEsol single point, in our DFT code, 7 runs (60 to 184 atoms): 21 to 66 s each on one H200.", "RPBE relaxation of a bulk crystal, in our DFT code (2 atoms): 10 s on 8 vCPUs (AMD EPYC).", "RPBE single point, in our DFT code, 7 runs (60 to 184 atoms): 19 to 76 s each on one H200.", "r²SCAN transmission in our DFT code, 3 runs (316 atoms): 215 to 509 s each on one H200.", "PBEsol transmission in our DFT code (316 atoms): 188 s on one H200.", "LAK transmission in our DFT code (316 atoms): 216 s on one H200."]}